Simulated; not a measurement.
{"formula": "CHKN4O", "space_group": "P2_1/c", "property": "band gap under pressure", "method": {"name": "r²SCAN+rVV10, from cells of slightly less and more volume with the shape and atoms relaxed, at 0 K", "program": "dft", "known_error": "In our tests of r²SCAN on nine mostly stiff crystals without moments, the gap's dE/d ln V was on average 1.0 eV from the measured one and its dE/dP 7 meV per GPa, though a soft crystal's error per GPa can be many times that."}, "notes": ["The remaining notes are on the crystal's structure and ground state.", "The gap in r²SCAN+rVV10 is typically 20 to 30% too narrow, by our tests."], "caution": "Some of these results are doubtful; see the notes after them.", "values": {"gap_slope_with_pressure_meV_per_GPa": -27.8, "gap_slope_with_log_volume_eV": 0.35, "least_direct_gap_slope_with_log_volume_eV": 0.35, "hydrostatic_bulk_modulus_GPa": 12.6}, "structure": {"cell": {"a": 3.966, "b": 12.834, "c": 7.928, "beta": 103.53}, "sites": [["K", "4e", 0.1295, 0.0074, 0.2686], ["C", "4e", 0.357, 0.7024, 0.0649], ["O", "4e", 0.2885, 0.6067, 0.0612], ["N", "4e", 0.1822, 0.7234, 0.4557], ["N", "4e", 0.327, 0.6297, 0.4988], ["N", "4e", 0.3855, 0.2455, 0.8237], ["N", "4e", 0.4151, 0.1444, 0.8687], ["H", "4e", 0.0358, 0.2323, 0.1475]], "relaxed_in": "r²SCAN+rVV10", "starting_structure": "a measured one from the Crystallography Open Database"}, "ground_state": {"method": "r²SCAN+rVV10", "program": "dft", "energy_above_hull_meV_per_atom": 212, "band_gap_eV": 3.97, "magnetic_order": "none"}, "notes_on_the_results": {"notes": ["With 2% less and more volume (steps of 0.02 in ln V), and the shape and atoms relaxed, the pressure changes by +0.27 and −0.23 GPa, which is a bulk modulus of 12.6 GPa. Each 1% of volume changes a by 0.50%, b by 0.24% and c by 0.42%, and the angles too.", "The r²SCAN+rVV10 gap changes by −6 meV when squeezed and by +8 meV when stretched, so dE/d ln V is 0.35 eV and dE/dP is −27.8 meV per GPa.", "The gap stays direct, so the least direct gap has nearly the same slope.", "A slope of under 1 eV in the volume is within the method's error, so even its sign is unsure.", "The remaining notes are on the crystal's structure and ground state.", "Its volume ends 7% smaller than in the measured structure from which it began."]}, "run_times": {"this_property": ["r²SCAN+rVV10 relaxation in a fixed cell, 9 runs (32 atoms, 112 k-points): from 24 s (5 steps) to 57 s (9 steps) on 16 vCPUs, summing to 5.5 min.", "r²SCAN+rVV10 single point with band energies, 3 runs (32 atoms, 24 k-points): from 9 s (bands at 33 k-points) to 9 s (bands at 34 k-points) on 16 vCPUs (AMD EPYC), summing to 27 s.", "Together these used 95 vCPU-minutes."]}}